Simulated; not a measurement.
{"formula": "RhPtZn4Si2", "space_group": "P-6m2", "property": "Bader charges", "method": {"name": "r²SCAN, with Bader's analysis of the density", "program": "our DFT code", "known_error": "In our tests on over 100 crystals, our DFT code's and VASP's mean charges of an element differed by 0.01 e in the median, and by about 0.3 e at most, in perchlorates, where our DFT code's match a calculation with all the electrons."}, "notes": ["Sites are numbered by element in the order of the structure's list, and are given only where an element's atoms differ by 0.05 e or more.", "A Bader charge is not an oxidation state: in a salt it's usually smaller, and in an alloy it also counts how the atoms share the space.", "Our own script averages the atoms' charges, and gives any maximum of the density on a bond between two like atoms of a non-metal or metalloid to those atoms.", "Electrons between the atoms, as in an electride, count as an atom's unless the density has a maximum there.", "The values leave out spin–orbit coupling."], "values": {"mean_charges_e": {"Rh": -1.33, "Pt": -1.98, "Zn": 0.45, "Si": 0.76}, "charges_of_unlike_sites_e": {"Si1": 0.52, "Si2": 1.0}, "mean_basin_volumes_Å3": {"Rh": 18.7, "Pt": 22.6, "Zn": 12.5, "Si": 13.2}}, "structure": {"cell": {"a": 4.096, "c": 8.108}, "sites": [["Rh", "1a", 0, 0, 0], ["Pt", "1d", "1/3", "2/3", 0.5], ["Zn", "2g", 0, 0, 0.3213], ["Zn", "2h", "1/3", "2/3", 0.1668], ["Si", "1e", "2/3", "1/3", 0], ["Si", "1f", "2/3", "1/3", 0.5]], "relaxed_in": "r²SCAN", "starting_structure": "a calculated one from the Open Quantum Materials Database"}, "ground_state": {"method": "r²SCAN", "program": "our DFT code", "energy_above_hull_meV_per_atom": 32, "magnetic_order": "none"}, "run_times": {"this_property": ["Our DFT code, r²SCAN single point with Bader charges (8 atoms, 864 k-points): 32 s on 4 vCPUs (AMD EPYC)."]}}